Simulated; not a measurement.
{"formula": "VMnNiPt", "space_group": "Pmmm", "property": "optical response and colour of a metal", "method": {"name": "r²SCAN", "program": "our DFT code", "known_error": "In our tests on 21 metals, its reflectance near 633 nm missed the measured one by 4 percentage points in the median, but by 19 to 28 in copper, TiN and AuAl₂, and in an earlier test by 38 in VN."}, "notes": ["The spectrum is that of independent particles, without local fields or spin–orbit coupling. The free electrons' damping isn't calculated, but taken as 0.1 eV. The transitions between bands are smeared by 0.1 eV, and their lifetimes, which would smooth peaks and dips, are left out.", "A reflectance is a flat surface's at normal incidence, and the colour is that of its mirror reflection in daylight. They and ε are means over polarisations. The film is free-standing and has that mean ε, and the sunlight is AM1.5G. The sphere is far smaller than the wavelength, and a value for a range is a mean over photon energy.", "These are the figures of the magnetic order that is given, and can change much with that order. The plasma energy and colour can be far off if the moments are false.", "The lowest plasmon is taken as the first energy at which ε₁ rises through zero with an ε₂ under 2, or under 5 if that zero is sharp. The strongest peak of energy loss can lie far higher. Over 8 eV ε₁ often grazes zero, so the plasmon can be many eV wide, and another zero could have counted. Its energy hasn't been tested against measurement.", "The remaining notes are on the crystal's structure and ground state.", "r²SCAN can give a metal moments that are too large, or that the real one lacks, and can choose the wrong order."], "structure": {"cell": {"a": 3.73, "b": 3.722, "c": 3.786}, "sites": [["V", "1a", 0, 0, 0], ["Mn", "1f", 0.5, 0.5, 0], ["Ni", "1d", 0.5, 0, 0.5], ["Pt", "1g", 0, 0.5, 0.5]], "relaxed_in": "r²SCAN", "starting_structure": "a calculated one from the Alexandria database"}, "values": {"unscreened_plasma_energy_of_free_electrons_eV": 3.86, "least_unscreened_plasma_energy_over_polarisations_eV": 3.6, "polarisation_of_plasmon_and_onset": "along c", "lowest_plasmon_eV": 11.59, "interband_onset_eV": null, "reflectance_percent": {"450 nm": 61, "550 nm": 67, "633 nm": 65, "650 nm": 64}, "permittivity_at_633_nm": {"ε1": 11, "ε2": 52}, "interband_ε2": {"0.5 eV": 24, "0.75 eV": 19, "1 eV": 22, "1.25 eV": 29, "1.5 eV": 33, "2 eV": 52, "3 eV": 23, "5 eV": 6.7}, "colour_CIELAB": {"L*": 85, "a*": -2, "b*": 4, "C*": 5}, "sunlight_absorbed_by_an_opaque_piece_percent": 40, "daylight_through_a_10_nm_film_percent": 9, "width_of_hyperbolic_range_eV": 0.0, "absorption_of_a_small_sphere_in_water_um2_per_um3": {"400 to 700 nm": 8.5, "700 to 1350 nm": 2.5}, "mean_interband_ε2_from_800_to_2500_nm": 25}, "ground_state": {"method": "r²SCAN", "program": "our DFT code", "energy_above_hull_meV_per_atom": 3, "magnetic_order": "ferrimagnetic"}, "repeats": [{"of": "a metal's optical spectrum", "report": ["Where the record gives no value, any figure that this repeat has for it isn't a value either.", "Optical spectrum by independent particles, in VASP with r²SCAN, on the structure that r²SCAN relaxed in our DFT code, without local fields or spin–orbit coupling. It takes from our DFT code what the highest bands add to ε₁. The free electrons' damping isn't calculated, but taken as 0.1 eV. VASP smears the transitions by 0.25 eV, against 0.1 in our DFT code, so more of the lowest ones' absorption can show at 0.5 eV.", "The free electrons' plasma energy is 3.94 eV (3.7 along a, 3.9 along b and 4.3 along c). The plasmon is given for light polarised along c, where the crystal conducts best. That polarisation's ε₁ first rises through zero at 0.84 eV, but with an ε₂ of 23 that is too damped to count as a plasmon. The lowest zero that is sharp, or has little loss, is the plasmon at 11.51 eV.", "The transitions between bands give a mean ε₂ of 27 at 0.5 eV, 23 at 1 eV, 47 at 2 eV, 22 at 3 eV and 6.7 at 5 eV. Up to 8 eV, it has a peak of 47 at 2.0 eV. For light polarised along c, their ε₂ is already over 1 at 0.3 eV, the lowest energy that is looked at, so no onset is given. A clear window, in which it stays under 1 just above the plasmon, is looked for only where the plasmon lies under 5 eV.", "At 633 nm (1.96 eV) the mean ε is 10 + 48i, which carries no surface plasmon at this wavelength, so that the quality −ε₁/ε₂ counts as 0, and a flat surface reflects 64%, as a mean over polarisations. By axis it reflects 65% along a, 66% along b and 62% along c, a contrast of 4 points.", "It reflects 61% at 450 nm, 66% at 550 nm and 63% at 650 nm. In daylight that is a lightness L* of 85, with a* = −2 (red is positive and green negative) and b* = 3 (yellow is positive and blue negative), for a chroma of 3.", "An opaque piece absorbs 40% of sunlight (AM1.5G), and a free film 10 nm thick, with its ε averaged over directions, would pass 10% of daylight.", "A sphere of it in water, far smaller than the wavelength, has a cross-section for absorption, in μm² for each μm³, of 8.6 from 400 to 700 nm and 2.6 from 700 to 1350 nm, as means over photon energy. It has no strong, clear peak between 0.5 and 5 eV, but rises to 77 by 5 eV. The sphere's plasmon needs ε₁ near −3.5 and a small ε₂.", "From 800 to 2500 nm the transitions between bands give a mean ε₂ of 26. Within that range their ε₂ is 27 at 0.5 eV, 20 at 0.75 eV, 23 at 1 eV, 28 at 1.25 eV and 34 at 1.5 eV.", "From 0.58 eV to 0.83 eV, ε₁ is negative for one polarisation and positive for another, and that is the widest of several such stretches. But to count as hyperbolic it has to be larger in size than ε₂ in both, and no such range is 0.05 eV wide. Within that stretch it comes nearest at 0.68 eV, where ε is 11 + 24i along a, 7.1 + 23i along b and −13 + 30i along c.", "These values are from the mean of the spectra on several k-meshes, whose plasma energies are 3.9, 3.9 and 4.0 eV."]}], "notes_on_the_results": {"notes": ["The free electrons' plasma energy is 3.86 eV (3.6 along a, 3.9 along b and 4.1 along c). The plasmon is given for light polarised along c, where the crystal conducts best. That polarisation's ε₁ first rises through zero at 0.81 eV, but with an ε₂ of 23 that is too damped to count as a plasmon. The lowest zero that is sharp, or has little loss, is the plasmon at 11.59 eV.", "Up to 8 eV, the mean ε₂ of the transitions between bands has a local peak of 51 at 2.0 eV. For light polarised along c, the ε₂ of the transitions between bands is already over 1 at 0.3 eV, the lowest energy that is looked at, so no onset is given. A clear window, in which it stays under 1 just above the plasmon, is looked for only where the plasmon lies under 5 eV.", "At 633 nm, depending on the polarisation, it reflects 66% along a, 67% along b and 63% along c, a contrast of 4 points.", "The absorption of a small sphere of it in water has no strong, clear peak between 0.5 and 5 eV, but rises to 77 μm² per μm³ by 5 eV. The sphere's plasmon needs ε₁ near −3.5 and a small ε₂.", "From 0.58 eV to 0.80 eV, ε₁ is negative for one polarisation and positive for another, and that is the widest of several such stretches. But to count as hyperbolic it has to be larger in size than ε₂ in both, and no such range is 0.05 eV wide. Within that stretch it comes nearest at 0.67 eV, where ε is 11 + 23i along a, 7.8 + 19i along b and −14 + 29i along c."]}, "run_times": {"this_property": ["Our DFT code, r²SCAN single point with independent-particle optics (4 atoms, 4,056 k-points, 2,028-point k-mesh for the optics, 72 bands, k·p interpolation between the k-points, spin-polarised): 65 s on 16 vCPUs (AMD EPYC)."]}}